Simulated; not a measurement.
{"formula": "CoMnS2", "space_group": "P-4m2", "property": "surface energy and work function", "of": {"face": "(0 0 1)", "termination": "S, with CoMn at 1.23 Å beneath it as cut"}, "method": {"name": "r²SCAN+rVV10 on a slab", "program": "dft", "known_error": "In our r²SCAN tests on four faces of Fe and Ni, work functions were 0.25 to 1.0 eV too low, and Fe's mean surface energy matched measurement; other magnets' are untested."}, "notes": ["The slab was started in the crystal's magnetic order, and no other was tried at the face.", "The surface stress is rough: in our test on one face of a metal, it went from 0.8 to 1.9 N/m with the mesh and the thickness.", "Layers, chains or molecules can stay where the learned potential left them, with forces under the limit, so the outer atoms' moves are unsure.", "The moments are sizes, for each element's outermost atoms, however deep those lie. Each is within a sphere whose radius is about 0.4 of its atom's shortest bond, so a change in that bond at the face changes the value by that alone.", "The cut breaks no bond between nearest neighbours.", "The slab is bare and stoichiometric. A learned potential (PET-OMat) chose its cut and starting positions, from which r²SCAN+rVV10 relaxed it. A reconstruction may have been missed, and no other thickness was tried.", "The remaining notes are on the crystal's structure and ground state.", "Without a U, r²SCAN+rVV10 can turn an insulating sulfide or selenide with moments into a metal, as r²SCAN did GaV₄S₈ in our tests, though most such metals had no gap in HSE06 either.", "r²SCAN+rVV10 can give a metal moments that are too large, or that the real one lacks, and can choose the wrong order."], "caution": "The crystal's structure or ground state is in some doubt; see the notes after the results.", "structure": {"cell": {"a": 3.972, "c": 4.786}, "sites": [["Co", "1a", 0, 0, 0], ["Mn", "1b", 0.5, 0.5, 0], ["S", "2g", 0, 0.5, 0.2565]], "relaxed_in": "r²SCAN+rVV10", "starting_structure": "a calculated one from the Alexandria database", "slab": {"atoms": 12, "thickness_A": 14.4, "surface_cell": {"a": 3.97, "b": 3.97, "gamma": 90.0}}}, "values": {"surface_energy_J_per_m2": 0.19, "cleavage_energy_meV_per_A2": 23.4, "work_function_eV": 5.3, "tensile_surface_stress_averaged_over_directions_N_per_m": 0.3, "outer_atoms_move_out_from_slab_middle_A": {"S": 0.02}, "moment_within_spheres_of_topmost_atoms_μB": {"Co": 2.04, "Mn": 3.83}, "their_moment_within_spheres_in_the_crystal_μB": {"Co": 2.04, "Mn": 3.83}}, "ground_state": {"method": "r²SCAN+rVV10", "program": "dft", "energy_above_hull_meV_per_atom": 160, "magnetic_order": "ferrimagnetic"}, "notes_on_the_results": {"notes": ["The remaining notes are on the crystal's structure and ground state.", "The crystal's relaxation moved far from the starting structure.", "Learned potentials relaxed some other structures of this formula and put them higher, and DFT didn't calculate them, so one may still be lower."]}, "run_times": {"this_property": ["The learned potential PET-OMat, first guess at the structure, which DFT may not use (4 atoms): 6 s on 4 vCPUs (AMD EPYC).", "The learned potential PET-OMat, screening and relaxations of candidate slabs (at most 96 atoms, 12 faces): 2.8 min on 16 vCPUs (AMD EPYC).", "r²SCAN+rVV10 relaxation in a fixed cell (12 atoms, 100 k-points, spin-polarised, cell with vacuum, 3 steps): 21 s on 16 vCPUs (AMD EPYC).", "r²SCAN+rVV10 single point, 2 runs (spin-polarised): 13 s (4 atoms, 14×14×14 k-mesh) and 25 s (12 atoms, 196 k-points, cell with vacuum) on 16 vCPUs (AMD EPYC).", "Together these used 61 vCPU-minutes."]}}